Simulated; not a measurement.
{"formula": "Cr3CP", "space_group": "Cmcm", "property": "magnetic moments under pressure", "method": {"name": "r²SCAN, from cells of slightly less and more volume with the shape and atoms relaxed, at 0 K", "program": "dft", "known_error": "In our tests of r²SCAN on three strongly magnetic metals, the net moment's fall with pressure was within 12% of the measured one in two of them, but three times too small in YFe₂, and in 29 crystals whose d ln m/d ln V was 1 or more, another meta-GGA found no magnetic order in half, and typically differed by a factor of two in the rest."}, "notes": ["r²SCAN can give V, Cr or Mn moments that are too large, or that the real metal lacks, and may then make it far too soft. In one test, on ten metals in which a third or more of the atoms were of those elements and had at least 1 μB, three bulk moduli were 24 to 43% below the measured ones, and the rest within 18%.", "The remaining notes are on the crystal's structure and ground state.", "r²SCAN puts the magnetic metals Cr, Fe and Co too low in energy beside many of their compounds, so one that has been made can seem unstable, most of all where that element is among its competing phases.", "r²SCAN can give a metal moments that are too large, or that the real one lacks, and can choose the wrong order."], "caution": "The crystal's structure or ground state is in some doubt; see the notes after the results.", "structure": {"cell": {"a": 2.996, "b": 10.326, "c": 7.292}, "sites": [["Cr", "4c", 0, 0.0545, 0.25], ["Cr", "8f", 0, 0.3648, 0.0608], ["C", "4a", 0, 0, 0], ["P", "4c", 0, 0.7335, 0.25]], "relaxed_in": "r²SCAN", "starting_structure": "a calculated one from the Materials Project"}, "values": {"log_moment_slope_with_log_volume": 2.11, "hydrostatic_bulk_modulus_GPa": 134}, "ground_state": {"method": "r²SCAN", "program": "dft", "energy_above_hull_meV_per_atom": 9, "magnetic_order": "antiferromagnetic"}, "notes_on_the_results": {"notes": ["With 2% less and more volume (steps of 0.02 in ln V), and the shape and atoms relaxed, in the same magnetic order, the pressure changes by +2.85 and −2.52 GPa, which is a bulk modulus of 134 GPa. Each 1% of volume changes a by 0.45%, b by 0.33% and c by 0.22%.", "The integral of the spin density's size, which is 1.45 μB per atom, changes by −4.19% when squeezed and by +4.26% when stretched, so d ln m/d ln V is 2.11.", "The remaining notes are on the crystal's structure and ground state.", "In its magnetic order, a distortion strains the crystal by up to 0.8% and shifts atoms by up to 0.04 Å, which is averaged out in the structure that is given."]}, "run_times": {"this_property": ["r²SCAN relaxation in a fixed cell, 7 runs (20 atoms, 420 k-points, spin-polarised): from 65 s (2 steps) to 2.0 min (5 steps) on 16 vCPUs (AMD EPYC), summing to 12 min."]}}